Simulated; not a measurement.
{"formula": "UCr2Al20", "space_group": "Fd-3m", "property": "surface energy and work function", "of": {"face": "(1 1 0)", "termination": "half a plane of CrAl, with 2 Al at 0.17 Å beneath it as cut"}, "method": {"name": "r²SCAN on a slab", "program": "dft", "known_error": "In our r²SCAN tests on four faces of Fe and Ni, work functions were 0.25 to 1.0 eV too low, and Fe's mean surface energy matched measurement; other magnets' are untested."}, "notes": ["The slab was started in the crystal's magnetic order, and no other was tried at the face.", "Its f electrons can settle in other orbitals than the crystal's, which isn't checked directly. In our tests that moved a metal's surface energy by about 0.1 J/m², and made an oxide's far too high.", "The surface stress is rough: in our test on one face of a metal, it went from 0.8 to 1.9 N/m with the mesh and the thickness.", "The moments are sizes, for each element's outermost atoms, however deep those lie. Each is within a sphere whose radius is about 0.4 of its atom's shortest bond, so a change in that bond at the face changes the value by that alone.", "The cut leaves half of one plane on each side, and a face that ends in a whole plane can have very different values.", "The slab is bare and stoichiometric. A learned potential (PET-OMat) chose its cut and starting positions, from which r²SCAN relaxed it. A reconstruction may have been missed, and no other thickness was tried.", "The values leave out spin–orbit coupling.", "The remaining notes are on the crystal's structure and ground state.", "A partly filled 5f shell has several states in r²SCAN, and a calculation can end in one that is up to 0.1 eV per atom above the lowest, with another gap and another ranking of the magnetic orders. In our tests, r²SCAN's volumes for metals with moments on uranium ran from 4% too small to 7% too large.", "DFT can miss strong correlation in the 5f bands of uranium, so the real states at the Fermi level may be quite different.", "r²SCAN can give a metal moments that are too large, or that the real one lacks, and can choose the wrong order."], "caution": "Some of these results are doubtful; see the notes after them.", "values": {"surface_energy_J_per_m2": 1.25, "work_function_eV": 4.26, "tensile_surface_stress_averaged_over_directions_N_per_m": 2.2, "outer_atoms_move_out_from_slab_middle_A": {"Cr": 0.01, "Al": -0.32}, "moment_within_spheres_of_topmost_atoms_μB": {"Cr": 3.38, "U": 2.26}, "their_moment_within_spheres_in_the_crystal_μB": {"Cr": 1.8, "U": 2.12}}, "structure": {"origin_choice": 2, "cell": {"a": 14.32}, "sites": [["U", "8a", 0.125, 0.125, 0.125], ["Cr", "16d", 0.5, 0.5, 0.5], ["Al", "16c", 0, 0, 0], ["Al", "48f", 0.4889, 0.125, 0.125], ["Al", "96g", 0.0589, 0.0589, 0.3254]], "relaxed_in": "r²SCAN", "starting_structure": "a calculated one from the Materials Project", "slab": {"atoms": 138, "thickness_A": 15.2, "surface_cell": {"a": 10.13, "b": 14.32, "gamma": 90.0}}}, "ground_state": {"method": "r²SCAN", "program": "dft", "energy_above_hull_meV_per_atom": 0, "magnetic_order": "ferromagnetic"}, "notes_on_the_results": {"notes": ["Those differ slightly, which adds to the error of any difference between the runs, and can by itself fail a check.", "The cut breaks 38.6 Al–Al (2.68 to 3.06 Å), 8.3 Cr–Al (2.54 to 2.77 Å) and 6.9 U–Al (3.10 to 3.17 Å) bonds per nm², for the two new faces together.", "Another cut of this face gives 1.25 J/m², as the mean of its two sides.", "The remaining notes are on the crystal's structure and ground state.", "Learned potentials relaxed some other structures of this formula and put them higher, and DFT didn't calculate them, so one may still be lower.", "The ground state's moments on uranium are the spins alone, without the orbital moments that spin–orbit coupling brings. The real moments on uranium, and their order, may be quite different, and in many such metals they vanish."]}, "run_times": {"this_property": ["The learned potential PET-OMat, first guess at the structure, which DFT may not use (46 atoms): 7 s on 4 vCPUs (AMD EPYC).", "The learned potential PET-OMat, screening and relaxations of candidate slabs, 5 runs: from 8 s (at most 96 atoms) to 3.2 min (at most 200 atoms, 6 faces) on 16 vCPUs (Intel Xeon), summing to 6.7 min.", "r²SCAN relaxation in a fixed cell, 5 runs (spin-polarised, cell with vacuum): from 4.5 min to 14 min (both of those: 92 atoms, 16 k-points, 6 steps) on 16 vCPUs (Intel Xeon), summing to 45 min.", "r²SCAN single point, 8 runs (spin-polarised): from 3.4 min (92 atoms, 36 k-points, cell with vacuum) to 14 min (138 atoms, 24 k-points, cell with vacuum) on 16 vCPUs, summing to 61 min.", "r²SCAN relaxation in a fixed cell (92 atoms, 16 k-points, spin-polarised, cell with vacuum, 5 steps): 63 min on 16 vCPUs (Intel Xeon).", "r²SCAN single point (92 atoms, 36 k-points, spin-polarised, cell with vacuum): 61 min on 16 vCPUs (Intel Xeon).", "Together these used 63 vCPU-hours.", "These runs were for 6 cuts of its faces together."]}}